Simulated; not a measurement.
{"material": "Fm-3m MgO(100) on Im-3m Ta(100)", "what": "A dielectric film's permittivity, and the inverse capacitance of its ideal interface, calculated in r²SCAN+rVV10", "check_against_measurements": "The interface capacitance from this method failed its check against measurements, so it is only an ideal, abrupt interface's and shouldn't be taken for a real device's. On six measured capacitors it did worse than guessing, being about 60 m²/F too low for two of amorphous Al₂O₃, for which sapphire stood in, and from 7 too low to 9 too high for the others. The permittivities were far better than guessing, but also missed the bars that were set beforehand: the static one through a few crystals with soft modes, and the electronic one narrowly.", "cell": {"method": "Both lattices are from r²SCAN+rVV10 in VASP, and the electrode is strained to fit the film. This is the pair's smallest fit, whose faces needn't be those that would grow. The learned potential PET-MAD, with D3's dispersion, relaxed 32 placings and chose the endings and how the two lie. r²SCAN+rVV10 in our DFT code then relaxed the stack to 0.01 eV/Å, within any symmetry that it nearly had, and with the electrode's last 3 Å held where that potential left it. The DFT runs have no spin. It wasn't searched for unstable modes, and nothing tests whether the two would react.", "film": {"bulk_lattice_lengths_A": [4.185, 4.185, 4.185], "atoms": 110, "thickness_between_outer_atoms_A": 21.3, "plane_at_the_interface_before_relaxing": "5 Mg and 5 O"}, "electrode": {"bulk_lattice_lengths_A": [3.294, 3.294, 3.294], "atoms": 24, "thickness_between_outer_atoms_A": 8.0, "plane_at_the_interface_before_relaxing": "4 Ta", "strain_in_the_plane": "+0.4% and +0.4%"}, "shortest_distance_across": "2.50 Å, from the electrode's Ta to the film's O"}, "definitions": "The permittivity is along the film's normal. For a film of thickness t, 1/C per area is t/(ε ε₀) plus this one interface's inverse capacitance, and a capacitor's other interface adds its own. t counts from where the film would begin if all its atoms had the density of its middle, and each Å by which that plane is moved into the film adds 11.29/ε m²/F. A negative value only means that the film acts thinner than t. The added oxide thickness is the same quantity in Å of SiO₂. The electrode's imperfect screening is included. A small part of that, the Fermi level's rise within its bands, was worked out from its levels outside the program. Here t counts from 1.41 Å above the electrode's highest atom. Our DFT code's own output counts t from the input's dielectric_boundary, midway between the two sides, and lacks that small part, so it prints another value.", "with_relaxed_ions": {"method": "r²SCAN+rVV10, on 4×4 k-points with 0.15 eV of Gaussian smearing. A charged sheet over the film draws in 3×10¹² holes per cm², and the values come from a straight line through the potential's change in the film. The ions relax in its field, at 0 K, with the film free along its normal and in shear but clamped in its plane. Constant forces cancel those that the first relaxation left. Electrons were tried first, with frozen ions, and gave no value.", "program": "Our DFT code (PAW, 500 eV)", "known_error": "The permittivity was a median of 4% from measurements at room temperature, on 39 crystals, but four of the five measured above 30 came out 18 to 110% too high. The inverse capacitance failed its check, and in trials on about 40 stacks a thicker film, a tighter relaxation or an electrode's finer k-mesh moved it by up to 0.8 m²/F, but for one that then fell into another structure.", "errors_from_the_lines_bend_and_any_leak_alone": {"permittivity": 0.02, "inverse_capacitance_m2_per_F": 0.03}, "static_permittivity": 9.81, "inverse_interface_capacitance_m2_per_F": -2.2, "added_oxide_thickness_A": -0.8}, "with_frozen_ions": {"method": "r²SCAN+rVV10, on 4×4 k-points with 0.15 eV of Gaussian smearing. A charged sheet over the film draws in 3×10¹² holes per cm², and the values come from a straight line through the potential's change in the film. The ions are frozen. Electrons were tried first, with frozen ions, and gave no value.", "program": "Our DFT code (PAW, 500 eV)", "known_error": "The permittivity was 5% too high on average, against 36 measured crystals. This inverse capacitance wasn't compared with measurements. A k-mesh twice as fine moved it by up to 0.3 m²/F on ten electrodes. VASP repeated it within 0.5 on five of the six stacks that had a value in both codes.", "errors_from_the_lines_bend_and_any_leak_alone": {"permittivity": 0.002, "inverse_capacitance_m2_per_F": 0.02}, "electronic_permittivity": 3.02, "inverse_interface_capacitance_m2_per_F": -0.5, "added_oxide_thickness_A": -0.2}, "bulk_crystal": {"method": "The dielectric response of the film's bulk crystal in r²SCAN+rVV10, along the film's normal, at 0 K and in a fixed cell", "program": "our DFT code", "known_error": "Against measurements, the electronic value was 5% too high on average (41 crystals). The static one was a median of 5% off (43), but up to 60% too high where a mode is soft, and over three times too high in rutile.", "pressure_at_this_lattice_GPa": 1.3, "static_permittivity": 9.38, "electronic_permittivity": 3.01}, "structure": {"about": "As relaxed above. The first 110 atoms are the film's.", "cell_in_the_plane_A": [[2.959, 5.918], [-5.918, 2.959]], "symbols": "Mg O Mg O Mg O Mg O Mg O Mg O Mg O Mg O Mg O Mg O Mg O Mg O Mg O Mg O Mg O Mg O Mg O Mg O Mg O Mg O Mg O Mg O Mg O Mg O Mg O Mg O Mg O Mg O Mg O Mg O Mg O Mg O Mg O Mg O Mg O Mg O Mg O Mg O Mg O Mg O Mg O Mg O Mg O Mg O Mg O Mg O Mg O Mg O Mg O Mg O Mg O Mg O Mg O Mg O Mg O Ta Ta Ta Ta Ta Ta Ta Ta Ta Ta Ta Ta Ta Ta Ta Ta Ta Ta Ta Ta Ta Ta Ta Ta", "positions_A": "-2.96 2.96 37.40; -1.48 4.44 37.44; -1.48 4.44 35.32; 0.00 2.96 35.31; -2.96 2.96 33.21; -1.48 4.44 33.21; -1.48 4.44 31.11; -2.96 2.96 31.11; 0.00 5.92 29.01; -1.48 4.44 29.01; -1.48 4.44 26.91; -2.96 5.92 26.91; -2.96 2.96 24.81; -1.48 4.44 24.81; -1.48 4.44 22.71; 0.00 2.96 22.71; -2.97 2.96 20.61; -1.49 4.43 20.61; -1.51 4.44 18.50; -2.99 2.96 18.51; -3.00 2.89 16.45; -1.55 4.38 16.33; -2.96 5.92 37.40; -1.48 7.40 37.44; -1.48 7.40 35.32; 0.00 5.92 35.31; -2.96 5.92 33.21; -1.48 7.40 33.21; -1.48 7.40 31.11; -2.96 5.92 31.11; -2.96 2.96 29.01; -1.48 7.40 29.01; -1.48 7.40 26.91; -2.96 8.88 26.91; -2.96 5.92 24.81; -1.48 7.40 24.81; -1.48 7.39 22.71; 0.00 5.91 22.71; -2.96 5.92 20.61; -1.48 7.39 20.61; -1.48 7.36 18.50; -2.96 5.92 18.49; -2.96 5.92 16.14; -1.42 7.33 16.33; 2.96 5.92 37.40; -4.44 4.44 37.44; -4.44 4.44 35.32; -2.96 2.96 35.31; 2.96 5.92 33.21; -4.44 4.44 33.21; -4.44 4.44 31.11; 0.00 0.00 31.11; -2.96 5.92 29.01; -4.44 4.44 29.01; -4.44 4.44 26.91; 0.00 2.96 26.91; 0.00 0.00 24.81; -4.44 4.44 24.81; -4.44 4.44 22.71; -2.96 2.96 22.71; -5.91 2.96 20.61; -4.44 4.45 20.61; -4.43 4.47 18.50; -5.88 2.95 18.51; 0.04 0.06 16.45; -4.50 4.51 16.33; 0.00 2.96 37.40; 1.48 4.44 37.44; 1.48 4.44 35.32; -2.96 5.92 35.31; 0.00 2.96 33.21; 1.48 4.44 33.21; 1.48 4.44 31.11; 0.00 2.96 31.11; -2.96 8.88 29.01; 1.48 4.44 29.01; 1.48 4.44 26.91; 0.00 5.92 26.91; 0.00 2.96 24.81; 1.48 4.44 24.81; 1.48 4.44 22.71; -2.96 5.92 22.71; 0.00 2.97 20.61; 1.49 4.44 20.61; 1.51 4.43 18.50; 0.01 2.99 18.51; -0.06 2.99 16.45; 1.55 4.50 16.33; 0.00 5.92 37.40; -1.48 1.48 37.44; -1.48 1.48 35.32; 2.96 5.92 35.31; 0.00 5.92 33.21; -1.48 1.48 33.21; -1.48 1.48 31.11; 0.00 5.92 31.11; 0.00 2.96 29.01; -1.48 1.48 29.01; -1.48 1.48 26.91; -2.96 2.96 26.91; 0.00 5.92 24.81; -1.48 1.48 24.81; -1.48 1.48 22.71; 2.96 5.92 22.71; 0.00 5.91 20.61; -1.48 1.48 20.61; -1.48 1.48 18.54; -0.01 5.88 18.51; 0.06 5.88 16.45; -1.48 1.48 16.56; -1.48 1.48 6.00; -0.74 6.66 7.43; -1.48 1.48 9.05; -0.77 6.67 10.76; -1.48 1.48 12.34; -0.74 6.95 13.95; 0.00 4.44 6.00; -2.22 3.70 7.43; 0.00 4.44 9.06; -2.21 3.72 10.76; 0.00 4.44 12.37; -1.92 3.70 13.95; -4.44 2.96 6.00; 2.22 5.18 7.43; -4.44 2.96 9.06; 2.21 5.15 10.76; -4.44 2.96 12.37; 1.92 5.18 13.95; -2.96 5.92 6.00; 0.74 2.22 7.43; -2.96 5.92 9.05; 0.77 2.20 10.76; -2.96 5.92 12.53; 0.74 1.92 13.95"}, "run_times": ["structure search with the learned potential PET-MAD and D3 (134 atoms): 200 s on 16 vCPUs (AMD EPYC).", "r²SCAN+rVV10 relaxation of the stack in our DFT code (134 atoms): 449 s on 16 vCPUs (AMD EPYC).", "r²SCAN+rVV10 gating of the stack with frozen ions in our DFT code, 2 runs (134 atoms): 541 to 542 s each on 16 vCPUs (AMD EPYC).", "r²SCAN+rVV10 gating of the stack with relaxed ions in our DFT code (134 atoms): 815 s on 32 vCPUs (AMD EPYC).", "r²SCAN+rVV10 dielectric response of the bulk crystal in our DFT code (2 atoms): 12 s on 16 vCPUs (AMD EPYC)."]}